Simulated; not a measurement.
{"formula": "Na2AuSb", "space_group": "Cmcm", "property": "self-trapping of a carrier as a small polaron", "of": {"carrier": "hole"}, "method": {"name": "r²SCAN+rVV10 supercell at one k-point, searched from several distortions in PBEsol, with the carrier's self-interaction avoided by taking its energy from an orbital of the distorted, neutral cell and its forces from a run with a twentieth of it", "program": "VASP 6.6.1, with our DFT code for the permittivities", "known_error": "In 34 cases in oxides and halides, of which only three were free holes, it agreed with measurement on whether a carrier traps itself."}, "notes": ["A starting distortion around a single atom was calculated for Sb and Au, and for no other element.", "The values leave out spin–orbit coupling.", "The remaining notes are on the crystal's structure and ground state.", "Without spin–orbit coupling, a narrow gap in r²SCAN+rVV10 of a compound of Sb, Te, Hg or Tl can be too wide as well as too narrow.", "With spin–orbit coupling a gap in r²SCAN+rVV10 is usually too narrow, so it needn't be nearer the real one than the gap without."], "values": {"trapping_energy_eV": 0.0}, "structure": {"cell": {"a": 9.181, "b": 7.519, "c": 5.82}, "sites": [["Na", "8g", 0.1784, 0.3365, 0.25], ["Au", "4a", 0, 0, 0], ["Sb", "4c", 0, 0.7019, 0.25]], "relaxed_in": "r²SCAN+rVV10", "starting_structure": "a measured one from the Crystallography Open Database"}, "ground_state": {"method": "r²SCAN+rVV10", "program": "our DFT code", "energy_above_hull_meV_per_atom": 0, "magnetic_order": "none"}, "notes_on_the_results": {"notes": ["The supercell has 48 atoms, and its images lie 10.9 Å apart. In that cell, at one mean-value k-point, away from Γ, VASP relaxed two starting distortions with PBEsol, in which none bound the hole, and then the likeliest of them with r²SCAN+rVV10. In r²SCAN+rVV10, at that k-point, the undistorted cell's highest filled orbital is 61% on Sb and 36% on Au, counting only what lies within spheres about the atoms.", "No self-trapped hole was found. From the likeliest starting structure it spread too far to count as localised in both functionals, even when the forces that it exerts on the atoms were artificially increased. So the trapping energy is given as 0. A large polaron, wider than the cell, isn't ruled out."]}, "run_times": {"this_property": ["Our DFT code, r²SCAN single point, 2 runs (8 atoms): 9 s (48 k-points) and 17 s (192 k-points) on 4 vCPUs (Intel Xeon).", "Our DFT code, r²SCAN single point with band energies, 2 runs (8 atoms, 120 k-points): 19 s (bands at 64 k-points) and 23 s (bands at 118 k-points) on 4 vCPUs (AMD EPYC).", "Our DFT code, r²SCAN DFPT Γ-point phonons, permittivity and Born charges with their ground state (8 atoms, 192 k-points, 1,200-point k-mesh for the density and further k-points of its own for the field's response): 1.8 min on 16 vCPUs (AMD EPYC).", "pydefect, finite-size charge corrections: 3 s on 4 vCPUs (Intel Xeon)."]}}